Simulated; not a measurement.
{"formula": "MnIr5Al4", "space_group": "P4/mmm", "property": "surface energy and work function", "of": {"face": "(1 1 0)", "termination": "MnIr5Al4, with MnIr5Al4 at 2.12 Å beneath it as cut"}, "method": {"name": "r²SCAN on a slab", "program": "dft", "known_error": "In our r²SCAN tests on four faces of Fe and Ni, work functions were 0.25 to 1.0 eV too low, and Fe's mean surface energy matched measurement; other magnets' are untested."}, "notes": ["The slab was started in the crystal's magnetic order, and no other was tried at the face.", "The surface stress is rough: in our test on one face of a metal, it went from 0.8 to 1.9 N/m with the mesh and the thickness.", "The moments are sizes, for each element's outermost atoms, however deep those lie. Each is within a sphere whose radius is about 0.4 of its atom's shortest bond, so a change in that bond at the face changes the value by that alone.", "The slab is bare and stoichiometric. A learned potential (PET-OMat) chose its cut and starting positions, from which r²SCAN relaxed it. A reconstruction may have been missed, and no other thickness was tried.", "The values leave out spin–orbit coupling.", "The remaining notes are on the crystal's structure and ground state.", "r²SCAN can give a metal moments that are too large, or that the real one lacks, and can choose the wrong order."], "values": {"surface_energy_J_per_m2": 2.26, "work_function_eV": 5.04, "tensile_surface_stress_averaged_over_directions_N_per_m": 4.2, "outer_atoms_move_out_from_slab_middle_A": {"Mn": 0.15, "Al": 0.09, "Ir": -0.12}, "moment_within_spheres_of_topmost_atoms_μB": {"Mn": 4.07}, "their_moment_within_spheres_in_the_crystal_μB": {"Mn": 3.92}}, "structure": {"cell": {"a": 3.001, "c": 15.058}, "sites": [["Mn", "1a", 0, 0, 0], ["Ir", "1d", 0.5, 0.5, 0.5], ["Ir", "2h", 0.5, 0.5, 0.106], ["Ir", "2h", 0.5, 0.5, 0.3028], ["Al", "2g", 0, 0, 0.1995], ["Al", "2g", 0, 0, 0.4]], "relaxed_in": "r²SCAN", "starting_structure": "a calculated one from the Alexandria database", "slab": {"atoms": 100, "thickness_A": 10.6, "surface_cell": {"a": 4.24, "b": 30.12, "gamma": 90.0}}}, "ground_state": {"method": "r²SCAN", "program": "dft", "energy_above_hull_meV_per_atom": 9, "magnetic_order": "antiferromagnetic"}, "notes_on_the_results": {"notes": ["The cut breaks 25.0 Ir–Al (2.55 to 2.63 Å), 15.6 Ir–Ir (3.00 Å), 12.5 Al–Al (3.00 Å), 6.3 Mn–Ir (2.66 Å) and 3.1 Mn–Mn (3.00 Å) bonds per nm², for the two new faces together."]}, "run_times": {"this_property": ["The learned potential PET-OMat, first guess at the structure, which DFT may not use (20 atoms): 7 s on 4 vCPUs (Intel Xeon).", "The learned potential PET-OMat, screening and relaxations of candidate slabs, 6 runs: from 12 s (at most 96 atoms) to 2.1 min (at most 125 atoms, 5 faces) on 16 vCPUs, summing to 5.4 min.", "r²SCAN relaxation in a fixed cell, 5 runs (spin-polarised, cell with vacuum): from 55 s (40 atoms, 81 k-points, 5 steps) to 9.6 min (80 atoms, 24 k-points, 5 steps) on 16 vCPUs, summing to 24 min.", "r²SCAN single point, 9 runs (spin-polarised): from 30 s (20 atoms, 972 k-points) to 21 min (80 atoms, 36 k-points, cell with vacuum) on 16 vCPUs, summing to 42 min.", "Together these used 19 vCPU-hours.", "These runs were for 5 cuts of its faces together."]}}